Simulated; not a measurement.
{"formula": "Sn3Sb2Se6", "space_group": "P-3", "property": "phonon spectrum", "method": {"name": "harmonic phonons by finite displacements in r²SCAN+rVV10", "program": "Our DFT code for the forces and phonopy 4.13 for the interpolation, with our own scripts for the force constants and sums", "known_error": "In our tests of r²SCAN, 11 of 136 crystals with a measured structure had an imaginary mode, and in 7 crystals whose lowest mode was at 20i to 73i cm⁻¹, VASP's lay within 9 cm⁻¹ of it."}, "notes": ["The force constants are from frozen waves at 4 distinct wavevectors, on a superlattice that is at least 13 Å across. The softest waves were calculated again with more k-points.", "The electrons are smeared by 0.15 eV, which weakens any anomaly that comes from the Fermi surface.", "The zone's boundary is listed only where a wave doubles the cell.", "In a metal an imaginary mode can depend on the functional: in our test on a compound without moments, one of about 70i cm⁻¹ in r²SCAN was a real 75 in PBEsol.", "The k-points can move a metal's low modes far: in our tests a denser mesh raised one by half in one metal, and made a large imaginary one real in another.", "The dispersion's lines are in the reciprocal axes of the conventional cell, and run from Γ up to the wave that doubles the primitive cell. A point with * is interpolated, which is least sure for the lowest branches, and can make a real mode imaginary.", "A negative frequency is an imaginary one.", "The values leave out spin–orbit coupling."], "caution": "Some of these results are doubtful; see the notes after them.", "values": {"has_imaginary_modes": true, "most_imaginary_frequency_cm-1": -12, "most_imaginary_at": "M", "highest_frequency_cm-1": 215, "optical_frequencies_at_gamma_cm-1": [29, 33, 33, 48, 48, 56, 58, 66, 68, 68, 70, 70, 81, 84, 84, 93, 93, 104, 113, 113, 115, 115, 144, 148, 178, 178, 184, 184, 203, 211], "frequencies_at_zone_boundary_cm-1": {"M": [-12, 20, 21, 23, 30, 37, 37, 49, 49, 54, 54, 59, 73, 74, 77, 84, 89, 93, 95, 99, 104, 111, 119, 121, 134, 137, 137, 176, 181, 187, 196, 206, 208], "A": [7, 7, 34, 34, 41, 47, 47, 53, 58, 58, 60, 73, 73, 81, 81, 81, 81, 93, 95, 95, 101, 101, 118, 127, 127, 152, 160, 175, 175, 184, 184, 204, 215], "L": [7, 27, 28, 36, 37, 38, 46, 51, 53, 60, 61, 66, 70, 75, 77, 80, 86, 93, 94, 103, 110, 115, 118, 120, 130, 131, 142, 180, 181, 187, 190, 203, 206]}, "dispersion_cm-1": {"(ζ, 0, 0)": {"ζ = 0": [0, 0, 0, 29, 33, 33, 48, 48, 56, 58, 66, 68, 68, 70, 70, 81, 84, 84, 93, 93, 104, 113, 113, 115, 115, 144, 148, 178, 178, 184, 184, 203, 211], "ζ = 1/4*": [12, 20, 25, 33, 34, 37, 41, 50, 51, 53, 58, 64, 68, 76, 79, 82, 85, 87, 93, 97, 101, 105, 108, 124, 127, 142, 144, 177, 180, 185, 189, 204, 211], "ζ = 1/2": [-12, 20, 21, 23, 30, 37, 37, 49, 49, 54, 54, 59, 73, 74, 77, 84, 89, 93, 95, 99, 104, 111, 119, 121, 134, 137, 137, 176, 181, 187, 196, 206, 208]}, "(ζ, ζ, 0)": {"ζ = 0": [0, 0, 0, 29, 33, 33, 48, 48, 56, 58, 66, 68, 68, 70, 70, 81, 84, 84, 93, 93, 104, 113, 113, 115, 115, 144, 148, 178, 178, 184, 184, 203, 211], "ζ = 1/3*": [5, 5, 33, 39, 39, 39, 46, 46, 52, 56, 62, 65, 65, 75, 78, 78, 85, 85, 96, 96, 96, 106, 123, 123, 136, 138, 138, 177, 186, 186, 197, 208, 208], "ζ = 1/2": [-12, 20, 21, 23, 30, 37, 37, 49, 49, 54, 54, 59, 73, 74, 77, 84, 89, 93, 95, 99, 104, 111, 119, 121, 134, 137, 137, 176, 181, 187, 196, 206, 208]}, "(0, 0, ζ)": {"ζ = 0": [0, 0, 0, 29, 33, 33, 48, 48, 56, 58, 66, 68, 68, 70, 70, 81, 84, 84, 93, 93, 104, 113, 113, 115, 115, 144, 148, 178, 178, 184, 184, 203, 211], "ζ = 1/4*": [17, 17, 31, 33, 33, 40, 50, 50, 58, 58, 58, 70, 70, 72, 74, 85, 85, 95, 95, 99, 103, 103, 108, 124, 124, 137, 158, 176, 176, 184, 184, 204, 214], "ζ = 1/2": [7, 7, 34, 34, 41, 47, 47, 53, 58, 58, 60, 73, 73, 81, 81, 81, 81, 93, 95, 95, 101, 101, 118, 127, 127, 152, 160, 175, 175, 184, 184, 204, 215]}}, "density_of_states": {"bin_width_cm-1": 20, "percent_of_modes": [3, 13, 15, 14, 16, 9, 8, 3, 3, 9, 6], "percent_imaginary": 0.1}, "mean_frequency_cm-1": null, "zero_point_energy_meV_per_atom": null, "vibrational_entropy_J_per_K_mol_atoms": null, "isochoric_heat_capacity_J_per_K_mol_atoms": null}, "structure": {"cell": {"a": 7.335, "c": 6.886}, "sites": [["Sn", "1a", 0, 0, 0], ["Sn", "2d", "1/3", "2/3", 0.4506], ["Sb", "2d", "1/3", "2/3", 0.952], ["Se", "6g", 0.0634, 0.3492, 0.7382]], "relaxed_in": "r²SCAN+rVV10", "starting_structure": "a calculated one from the Alexandria database"}, "ground_state": {"method": "r²SCAN+rVV10", "program": "our DFT code", "energy_above_hull_meV_per_atom": 96, "magnetic_order": "none"}, "notes_on_the_results": {"notes": ["There are imaginary modes at 1 of the 4 wavevectors that were calculated. The lowest calculated mode is 12i cm⁻¹ at M. It has 58% of its kinetic energy on Se, 26% on Sn and 16% on Sb. Se moves furthest. So the crystal, as calculated, would probably distort at 0 K, unless zero-point motion prevents it. Heat can make such a structure stable, which harmonic phonons can't show.", "The sums over the modes don't count as values, since they need every mode to be real. With every imaginary mode taken as a real one of the same size, the sums over the zone give a mean frequency of 97 cm⁻¹, a zero-point energy of 18.0 meV per atom, and at 298 K an entropy of 49.1 and a heat capacity of 24.4 J/(K·mol of atoms). The lowest gap in the spectrum runs from 160 to 175 cm⁻¹.", "It's calculated as a metal, without LO–TO splitting, so if the real crystal has a gap, the top of each band of modes may be too low.", "The remaining notes are on the crystal's structure and ground state.", "The ground state's bands, in r²SCAN+rVV10, touch or overlap only slightly, and that functional can close a real gap."]}, "run_times": {"this_property": ["Our DFT code, r²SCAN+rVV10 single point, 74 runs: from 17 s (11 atoms, 216 k-points) to 3.7 min (22 atoms, 288 k-points) on 16 vCPUs, summing to 1.8 h.", "phonopy, phonon spectrum and thermal properties from given force constants (11 atoms): 2 s on 4 vCPUs (AMD EPYC).", "phonopy, phonon density of states from given force constants (11 atoms): 2 s on 4 vCPUs (AMD EPYC).", "phonopy, phonon dispersion from given force constants (11 atoms): 1 s on 4 vCPUs (AMD EPYC).", "Together these used 28 vCPU-hours."]}}